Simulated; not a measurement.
{"property": "core-level binding energies and their shifts (XPS)", "surface": "bare Ru(0001)", "species": "What this step leaves on the surface.", "step": "Further dissociation, on bare Ru(0001): first WF₆ dissociates at its bond to F; and in this step the fragment gives F to the face", "equation": "WF₅* → WF₄* + F*", "notation": "A star marks what is bound to the surface.", "molecules": ["WF₆, tungsten hexafluoride"], "structure_from": "r²SCAN+rVV10 in our DFT code relaxed it, after a search with a learned potential. In that functional the step's energy is -0.17 eV, where a negative one is downhill. That doesn't show that the step occurs, and the product may have lower forms.", "series": ["Core levels after a step on several surfaces: first WF₆ dissociates at its bond to F; and in this step the fragment gives F to the face, changing the surface", "Core levels after a step on bare Ru(0001): first WL₆ dissociates at its bond to L; and in this step the fragment gives L to the face, changing the ligand L", "Core levels after a step on bare Ru(0001): WF₆ loses one F after another, the first as it arrives from the gas, changing the number of ligands already lost"], "slab": "The slab was cut from the bulk crystal, with 4 atomic layers. The lowest 2 are held at the bulk's places. Here its cell has 64 Ru, W and 6 F in all, on 1.01 nm², which makes 0.99 of the added species per nm².", "definition": "A binding energy is the energy that takes one electron out of that atom's core shell, with the other electrons relaxed and the nuclei held, as in the main line of an X-ray photoelectron spectrum (XPS). It counts from the Fermi level. For a shift from a gas, the clean face's work function is added. A shift is this line less the other, so that a positive one is a higher binding energy. Its initial-state part is the change in the depth of the shell's Kohn–Sham level without a hole, and its final-state part is the rest, which is negative where the hole is better screened. Satellites, multiplets and vibrations are left out.", "method": "Plane-wave PAW DFT in VASP 6.6.1, in r²SCAN, RPBE and PBEsol, all on that one structure, with a cutoff of 450 eV, real-space projectors, Gaussian smearing of 0.15 eV, a shifted 3×3 mesh, and the Coulomb kernel cut off across the vacuum. The PAW files are Ru, W_sv_GW and F. Each energy is the difference of two self-consistent total energies, with and without the hole (ΔSCF). The hole is spherical and has no spin, and the rest of the core is frozen. The runs have no spin. The electron goes to the Fermi level. Our own classical correction, for a charge and its mirror image with the calculated dipole, takes out the repulsion of the hole's periodic images. Charges are Bader's, from critic2, and count the hole's own. They're only a rough guide to a shift, since a hole makes its atom's basin swell, and the border between two atoms of one element moves easily. So a species' gain of Bader electrons overstates what the hole draws from the slab, most of all where its atom is bonded to the surface. A bond here is a distance within about 0.4 Å of the sum of two covalent radii.", "scale": "The calculation gives only differences, so each functional is made to match one measured line of each element, which no shift depends on: W 4f7/2 at 31.4 eV from the Fermi level in tungsten (as given by the X-Ray Data Booklet); F 1s at 694.31 eV in HF gas (as given by Beach, 1985); Ru 3d5/2 at 280 eV from the Fermi level in ruthenium (as given by the X-Ray Data Booklet).", "known_errors": "Our lab check was on faces of metals, clean and with atoms or small molecules. r²SCAN missed 19 measured shifts of the substrate's own top atoms by 0.07 eV on average, or 20% of their mean size (RPBE by 0.06 eV and PBEsol by 0.06 eV), and by 0.1 at most, and had the right sign in 15 of the 15 of 0.2 eV or more. It missed 34 binding energies by 0.20 eV on average, or 0.05% (RPBE by 0.26 eV and PBEsol by 0.27 eV), and by 0.7 at most. In a change of those from one species or surface to another it missed by 0.29 eV, or 23% of the changes' mean size. That met our own marks. It had no case like this one, with such a species on this sort of substrate, so these values' errors may be larger. A transition metal's own line in a compound is less sure: r²SCAN missed 6 measured shifts of Ti, Cr, Fe and Co between gases by 0.45 eV on average, or 18% (HSE06 by 0.30 eV). The scale of W is set in a metallic crystal, and carries over to other materials less well. On such scales r²SCAN's binding energies of gases were off from measurements by -0.1 to +0.1 eV for Sn, -1.2 to -0.3 eV for Ti, -1.1 to -0.3 eV for Cr, +0.3 to +0.4 eV for Fe and +0.2 to +0.9 eV for Co (at most 0.3%), and no other element was tested. A distance between such a line and another element's has that error too, and shifts between like compounds should be surer. On the molecules by which we chose the PAW files, r²SCAN's shifts differed on average from those of all-electron PySCF, whose whole core relaxes, by 0.07 eV for W (1%; 4 molecules; 0.03 eV in the final-state part alone), 0.03 eV for F (3%; 8 molecules; 0.01 eV in the final-state part alone) and 0.34 eV for Ru (5%; 3 molecules; 0.07 eV in the final-state part alone). In tests on Al, Cu or Ru, a line moved by 0.02 eV on average and 0.07 at most with the holes twice as far apart, at the same coverage (6 holes, in PBEsol); by 0.01 eV on average and 0.02 at most with a finer k-mesh (6 holes, in PBEsol); by 0.04 eV on average and 0.14 at most with a cutoff of 600 eV and exact projectors (6 holes, in r²SCAN). At the top of a tall species the holes' distance moved one by 0.11 eV. No thicker slab of a metal was tested. No shift of a surface species from a free molecule was checked against measurements, and such a one also has the error of the face's vacuum level. The lines are for this coverage, and include the field of the species in the other cells. In three PBEsol tests outside metals, a quarter of the coverage moved a line by 0.14 to 0.37 eV, or 14 to 27% of the species' change to the vacuum level. A line also depends on its structure: bonds 0.02 Å shorter moved one molecule's Hf 4f by 0.22 eV.", "substrate": {"about": "Its own lines are of a hole in a supercell of 96 atoms of the bulk crystal, at the slab's calculated lattice. The scales' crystals have lattices of their own, so even a pure metal's line can differ a little from the one that sets its scale.", "binding_energy_eV": {"Ru 3d5/2": {"r²SCAN": 279.99, "RPBE": 280.0, "PBEsol": 279.99}}, "clean_face's_work_function_eV": {"r²SCAN": 5.05, "RPBE": 4.87, "PBEsol": 5.17}, "work_function_with_the_species_in_r²SCAN_eV": 5.45}, "lines": [{"line": "W 4f7/2", "atom": "W1", "which_is": "W in F4W, bonded to 4 F, and to Ru of the surface", "atoms_like_it_with_itself": 1, "bond_lengths_ang": {"F": [1.85, 1.85, 1.93, 1.95], "surface Ru": [2.28]}, "height_over_the_clean_face's_outermost_heavy_atom_ang": 2.3, "binding_energy_eV": {"r²SCAN": 33.71, "RPBE": 33.54, "PBEsol": 33.51}, "shifts": [{"from": "free WF6's W bonded to 6 F", "eV": {"r²SCAN": -7.12, "RPBE": -6.77, "PBEsol": -6.5}, "initial-state_part_in_r²SCAN_eV": -2.87, "final-state_part_in_r²SCAN_eV": -4.25}], "in_r²SCAN": {"bader_charge_without_and_with_the_hole_e": [2.32, 1.94], "species'_gain_of_bader_electrons_with_the_hole": 1.24, "correction_for_the_hole's_images_already_included_eV": 0.0}}, {"line": "F 1s", "atom": "F2", "which_is": "F, bonded to 3 Ru of the surface", "atoms_like_it_with_itself": 2, "bond_lengths_ang": {"surface Ru": [2.22, 2.24, 2.26]}, "height_over_the_clean_face's_outermost_heavy_atom_ang": 1.6, "binding_energy_eV": {"r²SCAN": 683.12, "RPBE": 683.16, "PBEsol": 683.29}, "shifts": [{"from": "free WF6's F bonded to W", "eV": {"r²SCAN": -5.23, "RPBE": -5.11, "PBEsol": -4.88}, "initial-state_part_in_r²SCAN_eV": -1.66, "final-state_part_in_r²SCAN_eV": -3.57}], "in_r²SCAN": {"bader_charge_without_and_with_the_hole_e": [-0.65, -0.05], "species'_gain_of_bader_electrons_with_the_hole": 0.46, "correction_for_the_hole's_images_already_included_eV": -0.01}}, {"line": "F 1s", "atom": "F3", "which_is": "F in F4W, bonded to W, and to Ru of the surface", "atoms_like_it_with_itself": 2, "bond_lengths_ang": {"W": [1.93], "surface Ru": [2.31]}, "height_over_the_clean_face's_outermost_heavy_atom_ang": 2.3, "binding_energy_eV": {"r²SCAN": 684.65, "RPBE": 684.59, "PBEsol": 684.67}, "shifts": [{"from": "free WF6's F bonded to W", "eV": {"r²SCAN": -3.7, "RPBE": -3.68, "PBEsol": -3.49}, "initial-state_part_in_r²SCAN_eV": -0.79, "final-state_part_in_r²SCAN_eV": -2.91}], "in_r²SCAN": {"bader_charge_without_and_with_the_hole_e": [-0.67, -0.03], "species'_gain_of_bader_electrons_with_the_hole": 0.66, "range_of_the_like_atoms'_initial-state_shifts_from_this_one_eV": [0.0, 0.07], "correction_for_the_hole's_images_already_included_eV": -0.01}}, {"line": "F 1s", "atom": "F4", "which_is": "F in F4W, bonded to W", "atoms_like_it_with_itself": 2, "bond_lengths_ang": {"W": [1.85]}, "height_over_the_clean_face's_outermost_heavy_atom_ang": 3.2, "binding_energy_eV": {"r²SCAN": 684.65, "RPBE": 684.66, "PBEsol": 684.69}, "shifts": [{"from": "free WF6's F bonded to W", "eV": {"r²SCAN": -3.69, "RPBE": -3.61, "PBEsol": -3.47}, "initial-state_part_in_r²SCAN_eV": -1.02, "final-state_part_in_r²SCAN_eV": -2.67}], "in_r²SCAN": {"bader_charge_without_and_with_the_hole_e": [-0.61, 0.02], "species'_gain_of_bader_electrons_with_the_hole": 0.8, "correction_for_the_hole's_images_already_included_eV": -0.04}}, {"line": "Ru 3d5/2", "atom": "Ru5", "which_is": "surface Ru bonded to 9 Ru, and to F of the species", "atoms_like_it_with_itself": 8, "bond_lengths_ang": {"Ru": "2.57 to 2.72", "species F": [2.28]}, "height_over_the_clean_face's_outermost_heavy_atom_ang": 0.0, "binding_energy_eV": {"r²SCAN": 279.74, "RPBE": 279.75, "PBEsol": 279.77}, "shifts": [{"from": "the substrate's own line", "eV": {"r²SCAN": -0.25, "RPBE": -0.25, "PBEsol": -0.22}, "initial-state_part_in_r²SCAN_eV": -0.19, "final-state_part_in_r²SCAN_eV": -0.06}], "in_r²SCAN": {"bader_charge_without_and_with_the_hole_e": [0.12, -0.16], "range_of_the_like_atoms'_initial-state_shifts_from_this_one_eV": [-0.03, 0.03], "correction_for_the_hole's_images_already_included_eV": 0.0}}, {"line": "Ru 3d5/2", "atom": "Ru6", "which_is": "surface Ru bonded to 9 Ru, and to W of the species", "atoms_like_it_with_itself": 1, "bond_lengths_ang": {"Ru": "2.64 to 2.78", "species W": [2.28]}, "height_over_the_clean_face's_outermost_heavy_atom_ang": 0.2, "binding_energy_eV": {"r²SCAN": 280.02, "RPBE": 279.98, "PBEsol": 279.95}, "shifts": [{"from": "the substrate's own line", "eV": {"r²SCAN": 0.03, "RPBE": -0.02, "PBEsol": -0.04}, "initial-state_part_in_r²SCAN_eV": -0.21, "final-state_part_in_r²SCAN_eV": 0.24}], "in_r²SCAN": {"bader_charge_without_and_with_the_hole_e": [-0.29, -0.57], "correction_for_the_hole's_images_already_included_eV": 0.0}}], "agreement_of_the_functionals": {"shifts_whose_sign_they_agree_on": 5, "shifts_whose_sign_they_disagree_on": 0, "other_shifts_within_0.1_eV_of_zero_in_one_or_more": 1, "their_mean_span": "0.25 eV, or 7% of the shifts' mean size"}, "clean_face's_top_atoms'_binding_energies_in_r²SCAN_eV": ["Ru bonded to 9 Ru, 0.0 Å deep: 279.65", "Ru bonded to 12 Ru, 2.0 Å deep: 280.16"], "structure": {"about": "In Å, with z along the outward normal. The atoms with lines are numbered, and the rest of the species and the slab's nearest atoms follow.", "cell_ang": [[10.788, 0.0, 0.0], [-5.394, 9.343, 0.0], [0.0, 0.0, 20.0]], "atoms": ["W1 0.00 0.00 0.00", "F2 0.78 4.20 -0.69", "F3 0.65 -1.82 -0.01", "F4 -0.18 1.63 0.84", "Ru5 6.14 2.62 -2.33", "Ru6 -0.63 0.30 -2.17", "F 4.75 1.85 -0.69", "F -1.48 -0.67 0.88", "F 1.91 0.39 -0.07", "Ru 3.50 2.62 -2.34", "Ru 2.09 4.96 -2.33", "Ru 0.75 2.67 -2.33", "Ru 2.14 0.29 -2.31", "Ru 4.81 0.30 -2.33", "Ru -0.58 4.96 -2.33", "Ru 0.76 -2.09 -2.30", "Ru 7.51 3.41 -4.35", "Ru 6.15 1.06 -4.38", "Ru 4.80 3.42 -4.38", "Ru -3.27 0.28 -2.33", "Ru -1.96 2.62 -2.33", "Ru -1.94 1.07 -4.41", "Ru 0.76 1.07 -4.37", "Ru 7.51 4.96 -2.33", "Ru 4.81 4.98 -2.34", "Ru -1.96 -2.05 -2.32", "Ru -0.59 -1.26 -4.39", "Ru -4.63 -2.02 -2.34"]}, "run_times": ["the ground state of a slab in VASP, in PBEsol and then RPBE and then r²SCAN (71 atoms): 1,222 s on 16 vCPUs (AMD EPYC).", "a core hole of a slab in VASP, in PBEsol and then RPBE and then r²SCAN, 6 runs (71 atoms): 1,525 to 2,975 s each on 16 vCPUs (AMD EPYC, Intel Xeon)."]}